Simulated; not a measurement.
{"formula": "VMoGaC", "space_group": "P-6m2", "property": "Bader charges", "method": {"name": "r²SCAN, with Bader's analysis of the density", "program": "our DFT code", "known_error": "In our tests on over 100 crystals, our DFT code's and VASP's mean charges of an element differed by 0.01 e in the median, and by about 0.3 e at most, in perchlorates, where our DFT code's match a calculation with all the electrons."}, "notes": ["Sites are numbered by element in the order of the structure's list, and are given only where an element's atoms differ by 0.05 e or more.", "A Bader charge is not an oxidation state: in a salt it's usually smaller, and in an alloy it also counts how the atoms share the space.", "Our own script averages the atoms' charges, and gives any maximum of the density on a bond between two like atoms of a non-metal or metalloid to those atoms.", "Electrons between the atoms, as in an electride, count as an atom's unless the density has a maximum there."], "caution": "The crystal's structure or ground state is in some doubt; see the notes after the results.", "values": {"mean_charges_e": {"V": 1.22, "Mo": 0.83, "Ga": -0.43, "C": -1.62}, "charges_of_unlike_sites_e": {"Ga1": -0.25, "Ga2": -0.62}, "mean_basin_volumes_Å3": {"V": 9.5, "Mo": 13.6, "Ga": 17.0, "C": 9.9}}, "structure": {"cell": {"a": 2.991, "c": 12.908}, "sites": [["V", "2g", 0, 0, 0.3408], ["Mo", "2h", "1/3", "2/3", 0.1654], ["Ga", "1a", 0, 0, 0], ["Ga", "1d", "1/3", "2/3", 0.5], ["C", "2i", "2/3", "1/3", 0.2599]], "relaxed_in": "r²SCAN", "starting_structure": "a calculated one from the Open Quantum Materials Database"}, "ground_state": {"method": "r²SCAN", "program": "our DFT code", "energy_above_hull_meV_per_atom": 34, "magnetic_order": "antiferromagnetic"}, "notes_on_the_results": {"notes": ["The remaining notes are on the crystal's structure and ground state.", "DFT often gives a metal weak moments that the real one lacks, so this one's may not be real."]}, "run_times": {"this_property": ["Our DFT code, r²SCAN single point with Bader charges (8 atoms, 1,156 k-points, spin-polarised): 32 s on 16 vCPUs (AMD EPYC)."]}}